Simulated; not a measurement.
{"series": "Wet etching by peracetic acid, as an oxidant, with 3 further water molecules: Si–SiH₃, with F or SiH₃ on the centre", "what_changes": "the number of SiH₃ groups on the centre", "about": "These values are gathered from the members' own records, and the series may have further members that aren't given here. A pair of members is compared in the methods that have both. The methods disagree on it if two put it in opposite orders, each by more than any stated margin, and it's otherwise too close to tell if one is within that margin. Signs are counted likewise. A percentage is null where the mean size is within the margin. Agreement between methods doesn't show that they're right.", "quantities": [{"quantity": "the free-energy barrier at 25 °C, in kJ/mol, as the largest rise from the separate reactants, their complex or an intermediate", "methods_and_checks": ["Each cluster is a free molecule, whose name gives the bond that breaks after a dash, or as atoms 1 and 2 of its SMILES, and one step's rate isn't a film's etch rate. The functionals' values are def2-TZVPD single points by PySCF 2.15.1, in SMD water unless another continuum is named, on B3LYP-D4's structures, which a learned potential proposed, and with B3LYP-D4's vibrations. Any CCSD(T) is Psi4 1.11's DLPNO, with MP2's correction to the basis limit and ωB97M-V's solvation. The separate reactants are the cluster alone, and the etchant with its waters, each at 1 mol/L but for water, which is pure. Every method's barrier is along the path whose top is the lowest found by ωB97M-V, though it may start from a minimum beside that path, and every method's highest free energy is on that same path, which needn't be the lowest by the other methods. These calculations missed their check against measurements. ωB97M-V's barriers are 13 kJ/mol (17%) off on average for molecules in water, and order 49 of 53 clearly different pairs rightly, but its differences are about as far off as the measured ones are large. Against films' etch rates it's 27 kJ/mol (30%) off for Si, Ge and their compounds, and 44 (54%) too low for metals' oxides. It orders only 24 of 35 clear pairs of films rightly, and wrongly makes nitride faster than silica in dilute HF, and Ge slower than Si in H₂O₂.", "In our oxidations by peroxides, ωB97M-V is on average 14 kJ/mol (about 12% of the barrier) above CCSD(T) at 100 highest saddles whose O–O is over 1.7 Å, by up to 49, but on average level with it at 292 shorter ones. So a barrier with a long O–O is probably too high, and its choice between two mechanisms with unlike O–O lengths is unreliable.", "The products' complex is the lowest oxidised form that was found, which may lie further steps beyond the last saddle."], "members": [{"member": "SiF₃–SiH₃", "note": "Oxidation in several steps.", "ωB97M-V": 52.5, "PBE0-D3(BJ)": 39.0, "r²SCAN-D4": 27.9, "LC-ωPBE-D3(BJ)": 71.8, "ωB97M-V in C-PCM": 63.3}, {"member": "Si(SiH₃)F₂–SiH₃", "note": "Oxidation in several steps.", "ωB97M-V": 58.2, "PBE0-D3(BJ)": 45.7, "r²SCAN-D4": 28.0, "LC-ωPBE-D3(BJ)": 74.0, "CCSD(T)": 60.0, "ωB97M-V in C-PCM": 72.2}, {"member": "Si(SiH₃)₂F–SiH₃", "note": "Oxidation in several steps.", "ωB97M-V": 79.2, "PBE0-D3(BJ)": 68.9, "r²SCAN-D4": 38.3, "LC-ωPBE-D3(BJ)": 97.7, "ωB97M-V in C-PCM": 94.8}, {"member": "Si(SiH₃)₃–SiH₃", "note": "Oxidation in one step.", "ωB97M-V": 108.0, "PBE0-D3(BJ)": 96.6, "r²SCAN-D4": 69.3, "LC-ωPBE-D3(BJ)": 126.6, "ωB97M-V in C-PCM": 127.4}], "agreement": {"margin": 4.0, "all methods": {"on_each_member's_sign": {"agree": 4, "disagree": 0}, "on_each_pair's_order": {"agree": 5, "disagree": 0, "too_close_to_tell": 1}}, "PBE0-D3(BJ) against ωB97M-V": {"on_each_member's_sign": {"agree": 4, "disagree": 0}, "on_each_pair's_order": {"agree": 6, "disagree": 0}, "mean_difference": -11.9, "mean_absolute_difference_as_percent_of_the_mean_size": 16.0, "mean_absolute_difference_in_changes_between_members_as_percent_of_their_mean_size": 5.7}, "r²SCAN-D4 against ωB97M-V": {"on_each_member's_sign": {"agree": 4, "disagree": 0}, "on_each_pair's_order": {"agree": 5, "disagree": 0, "too_close_to_tell": 1}, "mean_difference": -33.6, "mean_absolute_difference_as_percent_of_the_mean_size": 45.1, "mean_absolute_difference_in_changes_between_members_as_percent_of_their_mean_size": 30.6}, "LC-ωPBE-D3(BJ) against ωB97M-V": {"on_each_member's_sign": {"agree": 4, "disagree": 0}, "on_each_pair's_order": {"agree": 5, "disagree": 0, "too_close_to_tell": 1}, "mean_difference": 18.0, "mean_absolute_difference_as_percent_of_the_mean_size": 24.2, "mean_absolute_difference_in_changes_between_members_as_percent_of_their_mean_size": 5.7}, "ωB97M-V in C-PCM against ωB97M-V": {"on_each_member's_sign": {"agree": 4, "disagree": 0}, "on_each_pair's_order": {"agree": 6, "disagree": 0}, "mean_difference": 14.9, "mean_absolute_difference_as_percent_of_the_mean_size": 20.1, "mean_absolute_difference_in_changes_between_members_as_percent_of_their_mean_size": 14.6}}}, {"quantity": "the path's highest free energy above the separate reactants at 25 °C, in kJ/mol", "methods_and_checks": ["Each cluster is a free molecule, whose name gives the bond that breaks after a dash, or as atoms 1 and 2 of its SMILES, and one step's rate isn't a film's etch rate. The functionals' values are def2-TZVPD single points by PySCF 2.15.1, in SMD water unless another continuum is named, on B3LYP-D4's structures, which a learned potential proposed, and with B3LYP-D4's vibrations. Any CCSD(T) is Psi4 1.11's DLPNO, with MP2's correction to the basis limit and ωB97M-V's solvation. The separate reactants are the cluster alone, and the etchant with its waters, each at 1 mol/L but for water, which is pure. Every method's barrier is along the path whose top is the lowest found by ωB97M-V, though it may start from a minimum beside that path, and every method's highest free energy is on that same path, which needn't be the lowest by the other methods. These calculations missed their check against measurements. ωB97M-V's barriers are 13 kJ/mol (17%) off on average for molecules in water, and order 49 of 53 clearly different pairs rightly, but its differences are about as far off as the measured ones are large. Against films' etch rates it's 27 kJ/mol (30%) off for Si, Ge and their compounds, and 44 (54%) too low for metals' oxides. It orders only 24 of 35 clear pairs of films rightly, and wrongly makes nitride faster than silica in dilute HF, and Ge slower than Si in H₂O₂.", "In our oxidations by peroxides, ωB97M-V is on average 14 kJ/mol (about 12% of the barrier) above CCSD(T) at 100 highest saddles whose O–O is over 1.7 Å, by up to 49, but on average level with it at 292 shorter ones. So a barrier with a long O–O is probably too high, and its choice between two mechanisms with unlike O–O lengths is unreliable.", "The products' complex is the lowest oxidised form that was found, which may lie further steps beyond the last saddle."], "members": [{"member": "SiF₃–SiH₃", "ωB97M-V": 52.5, "PBE0-D3(BJ)": 39.0, "r²SCAN-D4": 27.9, "LC-ωPBE-D3(BJ)": 71.8, "ωB97M-V in C-PCM": 63.3}, {"member": "Si(SiH₃)F₂–SiH₃", "ωB97M-V": 58.2, "PBE0-D3(BJ)": 45.7, "r²SCAN-D4": 28.0, "LC-ωPBE-D3(BJ)": 74.0, "CCSD(T)": 60.0, "ωB97M-V in C-PCM": 72.2}, {"member": "Si(SiH₃)₂F–SiH₃", "ωB97M-V": 79.2, "PBE0-D3(BJ)": 68.9, "r²SCAN-D4": 38.3, "LC-ωPBE-D3(BJ)": 97.7, "ωB97M-V in C-PCM": 94.8}, {"member": "Si(SiH₃)₃–SiH₃", "ωB97M-V": 108.0, "PBE0-D3(BJ)": 96.6, "r²SCAN-D4": 69.3, "LC-ωPBE-D3(BJ)": 126.6, "ωB97M-V in C-PCM": 127.4}], "agreement": {"margin": 4.0, "all methods": {"on_each_member's_sign": {"agree": 4, "disagree": 0}, "on_each_pair's_order": {"agree": 5, "disagree": 0, "too_close_to_tell": 1}}, "PBE0-D3(BJ) against ωB97M-V": {"on_each_member's_sign": {"agree": 4, "disagree": 0}, "on_each_pair's_order": {"agree": 6, "disagree": 0}, "mean_difference": -11.9, "mean_absolute_difference_as_percent_of_the_mean_size": 16.0, "mean_absolute_difference_in_changes_between_members_as_percent_of_their_mean_size": 5.7}, "r²SCAN-D4 against ωB97M-V": {"on_each_member's_sign": {"agree": 4, "disagree": 0}, "on_each_pair's_order": {"agree": 5, "disagree": 0, "too_close_to_tell": 1}, "mean_difference": -33.6, "mean_absolute_difference_as_percent_of_the_mean_size": 45.1, "mean_absolute_difference_in_changes_between_members_as_percent_of_their_mean_size": 30.6}, "LC-ωPBE-D3(BJ) against ωB97M-V": {"on_each_member's_sign": {"agree": 4, "disagree": 0}, "on_each_pair's_order": {"agree": 5, "disagree": 0, "too_close_to_tell": 1}, "mean_difference": 18.0, "mean_absolute_difference_as_percent_of_the_mean_size": 24.2, "mean_absolute_difference_in_changes_between_members_as_percent_of_their_mean_size": 5.7}, "ωB97M-V in C-PCM against ωB97M-V": {"on_each_member's_sign": {"agree": 4, "disagree": 0}, "on_each_pair's_order": {"agree": 6, "disagree": 0}, "mean_difference": 14.9, "mean_absolute_difference_as_percent_of_the_mean_size": 20.1, "mean_absolute_difference_in_changes_between_members_as_percent_of_their_mean_size": 14.6}}}, {"quantity": "the free energy of the whole reaction with the neutral reagent, between separate molecules with no explicit water at 25 °C, in kJ/mol", "methods_and_checks": ["Each cluster is a free molecule, whose name gives the bond that breaks after a dash, or as atoms 1 and 2 of its SMILES, and one step's rate isn't a film's etch rate. The functionals' values are def2-TZVPD single points by PySCF 2.15.1, in SMD water unless another continuum is named, on B3LYP-D4's structures, which a learned potential proposed, and with B3LYP-D4's vibrations. Any CCSD(T) is Psi4 1.11's DLPNO, with MP2's correction to the basis limit and ωB97M-V's solvation. The separate reactants are the cluster alone, and the etchant with its waters, each at 1 mol/L but for water, which is pure.", "Against eight measured equilibria, ωB97M-V's net reactions are 28 kJ/mol (109%) too favourable for the four in which HF replaces a borate's OH, and 6 (47%) off on average for the rest."], "members": [{"member": "SiF₃–SiH₃", "ωB97M-V": -537.2, "PBE0-D3(BJ)": -511.5, "r²SCAN-D4": -520.2, "LC-ωPBE-D3(BJ)": -527.6, "CCSD(T)": -548.6, "ωB97M-V in C-PCM": -538.1}, {"member": "Si(SiH₃)F₂–SiH₃", "ωB97M-V": -553.1, "PBE0-D3(BJ)": -524.6, "r²SCAN-D4": -532.9, "LC-ωPBE-D3(BJ)": -543.3, "CCSD(T)": -561.4, "ωB97M-V in C-PCM": -553.8}, {"member": "Si(SiH₃)₂F–SiH₃", "ωB97M-V": -521.2, "PBE0-D3(BJ)": -491.4, "r²SCAN-D4": -498.6, "LC-ωPBE-D3(BJ)": -510.9, "CCSD(T)": -527.3, "ωB97M-V in C-PCM": -521.4}, {"member": "Si(SiH₃)₃–SiH₃", "ωB97M-V": -468.3, "PBE0-D3(BJ)": -439.6, "r²SCAN-D4": -445.5, "LC-ωPBE-D3(BJ)": -458.2, "CCSD(T)": -472.4, "ωB97M-V in C-PCM": -468.4}], "agreement": {"margin": 4.0, "all methods": {"on_each_member's_sign": {"agree": 4, "disagree": 0}, "on_each_pair's_order": {"agree": 6, "disagree": 0}}, "PBE0-D3(BJ) against ωB97M-V": {"on_each_member's_sign": {"agree": 4, "disagree": 0}, "on_each_pair's_order": {"agree": 6, "disagree": 0}, "mean_difference": 28.2, "mean_absolute_difference_as_percent_of_the_mean_size": 5.4, "mean_absolute_difference_in_changes_between_members_as_percent_of_their_mean_size": 4.6}, "r²SCAN-D4 against ωB97M-V": {"on_each_member's_sign": {"agree": 4, "disagree": 0}, "on_each_pair's_order": {"agree": 6, "disagree": 0}, "mean_difference": 20.7, "mean_absolute_difference_as_percent_of_the_mean_size": 4.0, "mean_absolute_difference_in_changes_between_members_as_percent_of_their_mean_size": 7.3}, "LC-ωPBE-D3(BJ) against ωB97M-V": {"on_each_member's_sign": {"agree": 4, "disagree": 0}, "on_each_pair's_order": {"agree": 6, "disagree": 0}, "mean_difference": 9.95, "mean_absolute_difference_as_percent_of_the_mean_size": 1.9, "mean_absolute_difference_in_changes_between_members_as_percent_of_their_mean_size": 0.9}, "CCSD(T) against ωB97M-V": {"on_each_member's_sign": {"agree": 4, "disagree": 0}, "on_each_pair's_order": {"agree": 6, "disagree": 0}, "mean_difference": -7.47, "mean_absolute_difference_as_percent_of_the_mean_size": 1.4, "mean_absolute_difference_in_changes_between_members_as_percent_of_their_mean_size": 8.9}, "ωB97M-V in C-PCM against ωB97M-V": {"on_each_member's_sign": {"agree": 4, "disagree": 0}, "on_each_pair's_order": {"agree": 6, "disagree": 0}, "mean_difference": -0.475, "mean_absolute_difference_as_percent_of_the_mean_size": 0.1, "mean_absolute_difference_in_changes_between_members_as_percent_of_their_mean_size": 1.1}}}]}